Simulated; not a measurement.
{"formula": "CsNaRu2O8", "space_group": "C2/m", "property": "relaxed structure and formation energy", "method": {"name": "r²SCAN", "program": "dft", "known_error": "On oxides and halides in our tests, it missed measured formation enthalpies by 0.07 eV per atom and volumes by 1% on average. Its competing phases and elements may have used any of our builds. Put on one zero, their energies agreed within 0.13 meV per atom in nine of ten, but about one magnetic run in fifty ended in another state."}, "notes": ["A learned potential took the relaxation's first steps, and DFT finished it. No distortion of lower symmetry was looked for, except any that an order of spins or orbitals brings, so the crystal may be unstable against one.", "The hull is built from a list of measured and predicted phases of these elements, in the same method. Most of those were relaxed by a learned potential and then loosely by DFT, which in a few left the potential's cell as it was.", "In our tests the cohesive energies of 22 transition metals missed by 0.4 eV per atom on average, and a compound carries its elements' errors in proportion.", "A label such as O1 counts that element's sites, in the structure's order.", "The formation energy is relative to bcc Cs, bcc Na, hcp Ru and O₂ molecules.", "Our list of phases has no other structure of this formula, so none was compared.", "Its gap is called direct or indirect in the zone of the magnetic cell, which is twice as large as the crystal's primitive cell and folds its bands.", "The calculation leaves out spin–orbit coupling, which is strong on Ru, and can change or remove the moments, and with them the order and any gap.", "r²SCAN can choose the wrong magnetic order, or give one to a crystal that really has none."], "caution": "Some of these results are doubtful; see the notes after them.", "values": {"formation_energy_eV_per_atom": -1.177, "energy_above_hull_meV_per_atom": 30, "cohesive_energy_eV_per_atom": 4.27, "band_gap_eV": 0.18, "gap_is_direct": false, "least_direct_gap_eV": 0.21, "density_g_per_cm3": 3.5, "volume_Å3_per_atom": 19.22, "magnetic_order": "antiferromagnetic", "kind_of_order_is_decided_in_this_method": true, "net_moment_μB_per_formula_unit": 0.0, "dimensions_of_bonding": 3, "is_polar": false, "nearest_neighbours_Å": {"Ru–O": 1.71, "Na–O": 2.31, "Cs–O": 3.07}, "neighbours": {"Cs": "10 O (4 at 3.07, 2 at 3.20 and 4 at 3.50 Å)", "Na": "6 O (2 at 2.31 and 4 at 2.38 Å) [NaO₆ octahedron, angles 87 to 93°]", "Ru": "4 O (1 at 1.71, 1 at 1.72 and 2 at 1.73 Å) [RuO₄ tetrahedron, angles 107 to 117°]", "O1": "1 Ru at 1.71 Å and 1 Na at 2.31 Å", "O2": "1 Ru at 1.72 Å and 3 Cs (1 at 3.20 and 2 at 3.50 Å)", "O3": "1 Ru at 1.73 Å, 1 Na at 2.38 Å and 1 Cs at 3.07 Å"}, "shortest_distances_of_other_pairs_Å": {"Na–Ru": 3.7}, "lowest_mixture_of_other_formulas": [{"formula": "CsRuO4", "space_group": "Pnma", "share_of_atoms": 0.5, "formation_energy_eV_per_atom": -1.235, "structure_is_by_analogy": true}, {"formula": "NaRuO3", "space_group": "R-3", "share_of_atoms": 0.417, "formation_energy_eV_per_atom": -1.409, "structure_is_from": "our own calculations"}, {"formula": "O2", "space_group": "C2/m", "share_of_atoms": 0.083, "formation_energy_eV_per_atom": -0.028, "structure_is_from": "the Materials Project"}], "energy_above_that_mixture_meV_per_atom": 30}, "structure": {"cell": {"a": 8.751, "b": 6.148, "c": 8.661, "beta": 98.09}, "sites": [["Cs", "2a", 0, 0, 0], ["Na", "2c", 0, 0, 0.5], ["Ru", "4i", 0.4004, 0, 0.7049], ["O", "4i", 0.2671, 0, 0.54], ["O", "4i", 0.3303, 0, 0.8811], ["O", "8j", -0.0087, 0.2653, 0.2995]], "relaxed_in": "r²SCAN", "before_relaxation": {"source": "a calculated one from the Alexandria database", "space_group": "C2/m", "cell": {"a": 9.356, "b": 6.256, "c": 8.782, "beta": 96.71}, "sites": [["Cs", "2a", 0, 0, 0], ["Na", "2c", 0, 0, 0.5], ["Ru", "4i", 0.3877, 0, 0.7096], ["O", "4i", 0.2508, 0, 0.5571], ["O", "4i", 0.3194, 0, 0.8872], ["O", "8j", 0.0068, 0.2694, 0.3015]]}}, "notes_on_the_results": {"notes": ["Through its 6 O, Na shares corners with 6 Ru. Through its 4 O, Ru shares corners with 3 Na. That count leaves out Cs.", "Without a U, the gap in r²SCAN of a compound with moments on an open d shell can be several times too narrow."]}, "run_times": {"relaxation_and_ground_state": ["The learned potential PET-MAD, first guess at the structure, which DFT may not use (12 atoms): 15 s on 4 vCPUs (Intel Xeon).", "r²SCAN single point, 2 runs (12 atoms): 9 s (48 k-points, spin-polarised) and 17 s (120 k-points, light settings) on 4 vCPUs.", "r²SCAN single point, 22 runs (spin-polarised): from 4 s (12 atoms, 128 k-points, light settings) to 71 s (24 atoms, 240 k-points) on 16 vCPUs, summing to 5.5 min.", "r²SCAN relaxation, 3 runs (12 atoms, spin-polarised): from 15 s (96 k-points, 2 steps) to 45 s (192 k-points, 11 steps) on 16 vCPUs (Intel Xeon), summing to 88 s.", "r²SCAN single point with band energies, 2 runs (24 atoms, 240 k-points, spin-polarised): 39 s (bands at 60 k-points) and 2.6 min (bands at 187 k-points) on 16 vCPUs.", "Together these used 2.8 vCPU-hours."]}}